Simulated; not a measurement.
{"formula": "Cu3N", "space_group": "Pm-3m", "property": "the optical frequencies, with the atoms that move in each", "method": {"name": "lattice dynamics at Γ, starting from the crystal as relaxed in LDA", "program": "our DFT code", "run_in": "LDA", "as_run": ["Our DFT code calculated the vibrations at Γ by perturbation theory in LDA, for the relaxed crystal."], "in_general": "The harmonic frequencies at the zone centre of the primitive cell are calculated in the ground state's own method and magnetic order, for a metal or an insulator. They leave out the longitudinal shift, anharmonicity and the rest of the zone, so they can't show that a crystal is stable. Against 15 or more crystals' measurements, r²SCAN's and HSE06's highest frequency was typically 2 or 3% off, more if soft. Our DFT code gives the force constants, or VASP the forces on displaced atoms, from which our own scripts take them. The scripts impose the crystal's symmetry and the acoustic sum rule, and find the modes."}, "notes": ["Our DFT code calculated the vibrations at Γ by perturbation theory in LDA, for the relaxed crystal."], "structure": {"cell": {"a": 3.721}, "sites": [["Cu", "3c", 0, 0.5, 0.5], ["N", "1b", 0.5, 0.5, 0.5]], "relaxed_in": "LDA", "starting_structure": "a measured one from the Crystallography Open Database"}, "values": {"lowest_optical_vibration_at_Γ_in_cm⁻¹": 93, "highest_vibration_at_Γ_without_the_longitudinal_shift_in_cm⁻¹": 703}, "notes_on_the_results": {"notes": ["Optical vibrations at Γ in cm⁻¹, each with the element that has the largest share of its kinetic energy: 93 (×3, 100% Cu), 154 (×3, 88% Cu), 703 (×3, 81% N).", "Each element's frequency in cm⁻¹, if one of its atoms moved in every primitive cell, all in step, with the other atoms held, as a root mean square over sites and directions: Cu 202 and N 636. That leaves out the forces between an atom and its own copies, the nearest 3.7 Å away, so an atom that moved alone could be far faster. The root mean square of all the frequencies at Γ, with the three acoustic ones as zero, is 363 cm⁻¹."]}, "run_times": {"this_calculation": ["Our DFT code, LDA DFPT Γ-point phonons with their ground state (4 atoms, 4,000 k-points): 36 s on 16 vCPUs (AMD EPYC)."]}}